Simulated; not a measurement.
{"material": "amorphous Sb₂₅Te₇₅", "family": "selector and phase-change alloys", "design": {"base": "Te", "second": "Sb", "second_percent": 25, "third": null, "third_percent": 0, "fourth": null, "fourth_percent": 0}, "nominal_atomic_percent": {"Sb": 25.0, "Te": 75.0}, "method": "One cell of this glass, which learned potentials quenched from the melt and DFT then relaxed. One cell's values scatter about the glass's. The melts were cooled under a load, which was chosen to bring six trial glasses near their measured densities. So fast a quench leaves more disorder than a real glass has, and the composition may really crystallise or unmix. VASP then calculated the cells in r²SCAN+rVV10 at one k-point, without spin. A learned potential proposes how the ions follow a strain or a field, and directions in which it slides are pinned. That can leave one cell's modulus a fifth too high. The moduli are Voigt's averages, an upper bound. Neighbours are counted within 0.4 Å of the sum of their covalent radii but not across four-membered rings, and their means are over the atoms. The mean bond length averages each kind of bond's median. The formation energy is from the elements' crystals and molecules, with no correction. The electrons' responses are plain r²SCAN's. The spectrum is of independent electrons on a finer mesh, with the empty bands raised by HSE06's shift. Tauc's line is fitted where α is 100,000 to 400,000 per cm. The index is at 1550 nm, from that spectrum alone. The index leaves out the defects' absorption, below the Tauc gap or under 0.25 eV in r²SCAN. A nearly gapless cell's index can be a fifth from the others'.", "check_against_measurements": {"summary": "Against measurements on chalcogenide films and glasses, this method's mean error, and its root-mean-square error in a change, were: density 3% low and 4% (32 cases, and 1 with no value); Young's modulus 14% low and 20% (32 cases); index 7% high and 11% (18 cases); dielectric constant κ 4% high and 24% (8 cases, and 2 with no value); Tauc gap 22% low and 29% (27 cases). Over amorphous materials of all sorts, they were 1% high and 2% for 50 bond lengths, and 1% high and 13% for 53 coordination numbers. Between like materials the Tauc gap did no better than predicting no change. There were too few cases to judge dielectric constant κ. No formation energy or thermal conductivity was compared.", "properties": {"density": {"bar": "met", "least_change_taken_as_resolved": "10%"}, "Young's modulus": {"bar": "missed, with an error in a change of 20%, against a bar of 13% and 44% for predicting no change", "least_change_taken_as_resolved": "22%"}, "refractive index": {"bar": "missed, with an error in a change of 11%, against a bar of 3.5% and 22% for predicting no change", "least_change_taken_as_resolved": "13%"}, "mean bond length": {"bar": "missed, with an error in a change of 2.7% among films, against a bar of 2% and 22% for predicting no change", "least_change_taken_as_resolved": "4%"}, "mean coordination number": {"bar": "missed, with an error in a change of 13% (15% among films), against a bar of 10% and 69% for predicting no change", "least_change_taken_as_resolved": "17%"}}, "failed": {"Tauc gap, between like materials": "an error in a change of 29%, against a bar of 9% and 24% for predicting no change"}}, "atoms_in_the_cell": {"Sb": 26, "Te": 77}, "density_g_per_cm3": 5.883, "youngs_modulus_gpa": 19.691, "mean_coordination": 2.66, "mean_bond_length_angstrom": 2.917, "formation_energy_ev_per_atom": 0.038, "bulk_modulus_gpa": 17.804, "shear_modulus_gpa": 7.483, "failures": [], "structure_from_the_learned_potential": {"cubic_cell_side_angstrom": 15.189, "positions_angstrom": {"Sb": [[0.127, 14.254, 11.866], [0.816, 13.341, 0.738], [3.189, 10.587, 2.002], [7.265, 9.587, 0.969], [8.484, 4.275, 14.095], [2.692, 7.78, 9.655], [10.312, 14.789, 6.202], [12.309, 2.304, 8.198], [0.58, 6.907, 1.034], [11.823, 7.304, 0.361], [6.899, 14.474, 8.147], [6.337, 9.66, 8.822], [6.118, 6.198, 3.42], [1.733, 6.701, 5.627], [2.486, 1.813, 4.357], [14.243, 8.909, 8.162], [8.183, 0.568, 12.845], [10.482, 8.564, 8.609], [12.889, 0.857, 3.263], [12.359, 3.141, 15.143], [1.203, 3.26, 8.071], [5.573, 13.353, 15.158], [9.024, 1.817, 2.252], [4.067, 1.238, 11.005], [9.365, 11.099, 4.731], [3.625, 12.516, 10.177]], "Te": [[12.496, 8.481, 10.722], [9.854, 4.475, 1.477], [1.149, 13.286, 4.957], [11.621, 13.392, 4.166], [1.792, 14.917, 9.573], [7.036, 1.447, 0.111], [3.163, 7.034, 13.786], [13.446, 13.493, 14.57], [14.712, 12.11, 3.022], [8.314, 8.763, 6.056], [2.586, 10.616, 6.266], [4.699, 9.686, 11.093], [9.371, 13.274, 13.889], [0.206, 9.188, 5.413], [4.085, 8.106, 6.64], [14.566, 11.458, 11.425], [0.833, 11.138, 8.939], [12.324, 14.763, 10.848], [4.592, 2.172, 2.378], [6.729, 12.493, 4.165], [1.842, 10.455, 12.946], [7.658, 3.106, 9.436], [13.961, 2.675, 10.497], [14.773, 1.83, 14.14], [3.863, 13.701, 2.149], [0.641, 10.143, 0.235], [3.442, 0.968, 13.754], [2.594, 13.268, 13.226], [4.727, 10.531, 14.794], [6.709, 3.424, 4.087], [8.707, 4.632, 6.031], [8.055, 12.91, 1.368], [9.184, 6.939, 4.041], [1.043, 7.251, 12.022], [9.879, 9.253, 2.256], [2.746, 7.754, 2.771], [14.994, 0.559, 5.685], [13.413, 14.802, 8.044], [6.353, 3.129, 11.866], [6.346, 5.661, 7.136], [0.598, 6.087, 8.317], [12.291, 9.616, 13.964], [3.813, 4.904, 2.06], [9.757, 6.461, 12.764], [7.249, 6.905, 9.558], [13.178, 3.868, 2.668], [9.094, 12.209, 7.442], [2.291, 3.874, 11.317], [12.091, 9.82, 5.077], [3.86, 15.055, 5.863], [7.316, 7.796, 12.547], [12.074, 11.49, 0.818], [11.169, 0.529, 0.903], [4.334, 5.491, 10.18], [12.062, 7.141, 6.623], [11.701, 12.055, 10.899], [5.784, 9.756, 3.411], [9.162, 0.784, 9.387], [3.222, 3.917, 6.087], [13.575, 7.85, 2.55], [7.656, 15.137, 5.212], [4.895, 12.216, 7.577], [8.584, 10.958, 10.208], [5.159, 1.569, 7.752], [0.739, 4.406, 2.574], [12.902, 5.417, 10.807], [14.14, 3.455, 6.322], [10.97, 2.218, 4.995], [12.083, 10.888, 7.694], [8.154, 10.58, 13.033], [3.196, 4.152, 13.986], [13.682, 5.677, 14.119], [10.299, 2.538, 12.724], [11.106, 5.224, 8.698], [5.911, 14.017, 11.055], [0.64, 0.974, 1.364], [6.549, 6.797, 0.658]]}}, "structure_relaxed_by_dft": {"cubic_cell_side_angstrom": 15.421, "positions_angstrom": {"Sb": [[0.226, 14.426, 12.0], [0.679, 13.315, 0.642], [3.632, 11.333, 1.938], [7.417, 9.697, 0.885], [8.631, 4.393, 14.216], [2.669, 7.832, 9.978], [10.533, 14.988, 6.146], [12.708, 2.284, 8.137], [0.309, 6.919, 1.118], [11.796, 7.398, 0.416], [6.934, 14.757, 8.064], [6.489, 9.726, 9.115], [6.296, 6.515, 3.58], [1.52, 6.94, 5.749], [2.721, 1.994, 4.324], [14.346, 9.022, 8.407], [8.403, 0.576, 13.015], [10.608, 8.68, 8.824], [13.254, 0.876, 3.202], [12.561, 3.176, 15.389], [1.348, 3.477, 8.092], [6.067, 13.8, 15.274], [9.19, 1.921, 2.232], [4.065, 1.177, 11.085], [9.63, 11.225, 4.774], [3.666, 12.591, 10.238]], "Te": [[12.565, 8.577, 10.945], [9.975, 4.547, 1.42], [1.314, 13.44, 4.814], [11.496, 13.574, 3.95], [1.727, 15.12, 9.708], [7.211, 1.477, 0.058], [2.853, 6.676, 14.693], [13.587, 13.496, 14.749], [14.989, 12.138, 3.028], [8.395, 8.947, 6.179], [2.647, 10.781, 6.482], [4.761, 9.937, 11.311], [9.679, 13.594, 14.049], [0.073, 9.378, 5.619], [3.867, 8.236, 7.021], [14.529, 11.675, 11.534], [0.655, 11.264, 9.165], [12.574, 15.148, 10.795], [4.722, 2.613, 2.287], [7.096, 12.843, 4.115], [1.565, 10.261, 13.028], [7.776, 3.017, 9.552], [14.371, 2.764, 10.424], [14.894, 1.742, 14.315], [4.261, 14.122, 2.019], [0.876, 10.191, 0.276], [3.496, 0.672, 13.817], [2.53, 13.114, 13.233], [4.944, 11.064, 14.871], [6.712, 3.695, 3.973], [8.755, 4.867, 6.326], [8.419, 13.162, 1.352], [9.256, 7.017, 4.311], [1.129, 7.272, 12.599], [9.979, 9.264, 2.317], [2.387, 8.14, 3.126], [0.004, 0.432, 5.616], [13.803, 15.044, 8.054], [6.391, 3.087, 11.96], [6.431, 5.577, 7.648], [0.597, 6.187, 8.657], [12.362, 9.675, 14.214], [3.605, 5.725, 2.322], [9.927, 6.619, 12.969], [7.229, 6.989, 10.006], [13.458, 3.791, 2.667], [9.172, 12.256, 7.439], [2.218, 3.917, 11.806], [12.254, 9.827, 5.133], [4.014, 0.045, 5.934], [7.537, 8.122, 12.937], [12.301, 11.544, 0.855], [11.367, 0.626, 0.898], [4.31, 5.588, 10.676], [12.131, 7.072, 6.955], [11.789, 12.507, 10.88], [5.986, 10.117, 3.296], [9.178, 0.592, 9.441], [3.328, 4.139, 6.029], [13.452, 7.757, 2.7], [7.839, 0.019, 5.231], [4.973, 12.184, 7.613], [8.742, 11.21, 10.347], [5.427, 1.75, 7.792], [0.864, 4.459, 2.549], [13.079, 5.315, 11.02], [14.537, 3.503, 6.327], [11.256, 2.141, 4.982], [12.188, 10.938, 7.751], [8.412, 10.871, 13.179], [3.413, 3.65, 14.273], [13.881, 5.847, 14.438], [10.435, 2.617, 12.895], [11.221, 5.202, 8.978], [5.855, 14.256, 11.031], [0.581, 0.797, 1.225], [6.739, 6.886, 0.824]]}}, "run_times": ["melt and quench on a learned NEP in LAMMPS, and an anneal on PET-MAD-S 1.6, 6 runs (97 to 103 atoms): 629 to 1,347 s each on 4 vCPUs (AMD EPYC, Intel Xeon).", "r²SCAN+rVV10 relaxation in VASP, 6 runs (97 to 103 atoms): 1,426 to 3,064 s each on 16 vCPUs (AMD EPYC, Intel Xeon).", "a step, with no result, 4 runs: 77 to 140 s each on 16 vCPUs (AMD EPYC, Intel Xeon).", "r²SCAN+rVV10 elastic constants in VASP, 6 runs (97 to 103 atoms): 945 to 2,142 s each on 16 vCPUs (AMD EPYC, Intel Xeon).", "HSE06 levels in VASP, 4 runs (97 to 103 atoms): 137 to 245 s each on 16 vCPUs (AMD EPYC, Intel Xeon).", "r²SCAN optical spectrum in VASP, 4 runs (97 to 103 atoms): 428 to 516 s each on 16 vCPUs (Intel Xeon)."]}